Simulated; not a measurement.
{"formula": "Cu2ZnF6", "space_group": "Pnnm", "property": "band gap and magnetic moments under pressure", "method": {"name": "r²SCAN, from cells of slightly less and more volume with the shape and atoms relaxed, at 0 K", "program": "dft", "known_error": "In our tests of r²SCAN on nine mostly stiff crystals without moments, the gap's dE/d ln V was on average 1.0 eV from the measured one and its dE/dP 7 meV per GPa, though a soft crystal's error per GPa can be many times that, and those tests say nothing of a magnet's slopes."}, "notes": ["The remaining notes are on the crystal's structure and ground state.", "r²SCAN can choose the wrong magnetic order, or give one to a crystal that really has none."], "caution": "The crystal's structure or ground state is in some doubt; see the notes after the results.", "structure": {"cell": {"a": 4.548, "b": 5.641, "c": 8.4}, "sites": [["Cu", "4e", 0, 0, 0.1796], ["Zn", "2c", 0, 0.5, 0], ["F", "4g", 0.1918, 0.1602, 0], ["F", "8h", 0.246, 0.1443, 0.332]], "relaxed_in": "r²SCAN", "starting_structure": "a calculated one from the Alexandria database"}, "values": {"gap_slope_with_pressure_meV_per_GPa": -47.7, "gap_slope_with_log_volume_eV": 2.48, "least_direct_gap_slope_with_log_volume_eV": 2.82, "log_moment_slope_with_log_volume": 0.0, "hydrostatic_bulk_modulus_GPa": 51.9}, "ground_state": {"method": "r²SCAN", "program": "dft", "energy_above_hull_meV_per_atom": 44, "band_gap_eV": 1.42, "magnetic_order": "antiferromagnetic"}, "notes_on_the_results": {"notes": ["With 2% less and more volume (steps of 0.02 in ln V), and the shape and atoms relaxed, in the same magnetic order, the pressure changes by +1.10 and −0.98 GPa, which is a bulk modulus of 51.9 GPa. Each 1% of volume changes a by 0.72%, b by 0.29% and c by −0.01%.", "The r²SCAN gap changes by −50 meV when squeezed and by +49 meV when stretched, so dE/d ln V is 2.48 eV and dE/dP is −47.7 meV per GPa.", "The least direct gap changes by −57 meV when squeezed and by +56 meV when stretched, so its dE/d ln V is 2.82 eV and its dE/dP is −54.4 meV per GPa.", "The integral of the spin density's size, which is 0.23 μB per atom, changes by −0.01% when squeezed and by 0.00% when stretched, so d ln m/d ln V is 0.00.", "The remaining notes are on the crystal's structure and ground state.", "Without a U, the gap in r²SCAN of a compound with moments on an open d shell can be several times too narrow."]}, "run_times": {"this_property": ["r²SCAN relaxation in a fixed cell, 6 runs (18 atoms, 180 k-points, spin-polarised): from 21 s (1 step) to 49 s (4 steps) on 16 vCPUs (AMD EPYC), summing to 3.4 min.", "r²SCAN single point with band energies, 3 runs (18 atoms, 180 k-points, bands at 37 k-points, spin-polarised): 20 to 30 s each on 16 vCPUs (AMD EPYC), summing to 76 s.", "Together these used 74 vCPU-minutes."]}}